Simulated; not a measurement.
{"formula": "Zn3Se2S", "space_group": "Cc", "property": "infrared spectrum", "method": {"name": "r²SCAN, from the harmonic vibrations at Γ and the Born charges", "program": "dft", "known_error": "In our tests of r²SCAN on 200 measured infrared and Raman lines of 41 crystals, half of the frequencies were within 1.6% and nine in ten within 7%, soft ones worst, but no intensity was compared with a measurement."}, "notes": ["By symmetry, the optical modes are 16A′ + 17A″, seen in both Raman and infrared spectra.", "Only a few kinds of bond are examined in naming a mode's motion, so it may also stretch others.", "The lines are at their harmonic, transverse frequencies. Stability away from Γ wasn't calculated. Intensities are areas, averaged over directions and for a mole of the formula as it's written. A relative one has the largest as 100. Brackets give the direction of the field that is absorbed. Only the main shares of the kinetic energy are given.", "The remaining notes are on the crystal's structure and ground state.", "The gap in r²SCAN is typically 20 to 30% too narrow, by our tests."], "caution": "Some of these results are doubtful; see the notes after them.", "values": {"infrared_active_lines": 33, "strongest_line_cm-1": 207, "its_intensity_km_per_mol": 207, "total_intensity_km_per_mol": 1285, "highest_polar_longitudinal_frequency_cm-1": 323, "lines": [{"frequency_cm-1": 60, "symmetry": "A″ (∥ b)", "relative_intensity": 0, "raman_active": true, "kinetic_energy": "Zn 57%, Se 38%"}, {"frequency_cm-1": 60, "symmetry": "A′ (⊥ b)", "relative_intensity": 0, "raman_active": true, "kinetic_energy": "Zn 57%, Se 37%"}, {"frequency_cm-1": 73, "symmetry": "A′ (⊥ b)", "relative_intensity": 0, "raman_active": true, "kinetic_energy": "Zn 60%, Se 38%"}, {"frequency_cm-1": 77, "symmetry": "A″ (∥ b)", "relative_intensity": 0, "raman_active": true, "kinetic_energy": "Zn 66%, Se 29%"}, {"frequency_cm-1": 83, "symmetry": "A″ (∥ b)", "relative_intensity": 0, "raman_active": true, "kinetic_energy": "Zn 68%, Se 26%"}, {"frequency_cm-1": 85, "symmetry": "A′ (⊥ b)", "relative_intensity": 0, "raman_active": true, "kinetic_energy": "Zn 72%, Se 20%"}, {"frequency_cm-1": 101, "symmetry": "A″ (∥ b)", "relative_intensity": 0, "raman_active": true, "kinetic_energy": "Zn 72%, Se 24%"}, {"frequency_cm-1": 102, "symmetry": "A′ (⊥ b)", "relative_intensity": 0, "raman_active": true, "kinetic_energy": "Zn 70%, Se 25%"}, {"frequency_cm-1": 104, "symmetry": "A″ (∥ b)", "relative_intensity": 0, "raman_active": true, "kinetic_energy": "Zn 75%, Se 21%"}, {"frequency_cm-1": 107, "symmetry": "A′ (⊥ b)", "relative_intensity": 0, "raman_active": true, "kinetic_energy": "Zn 78%, Se 16%"}, {"frequency_cm-1": 172, "symmetry": "A″ (∥ b)", "relative_intensity": 1, "raman_active": true, "kinetic_energy": "Zn 79%, Se 19%", "motion": "stretches Zn–Se"}, {"frequency_cm-1": 173, "symmetry": "A′ (⊥ b)", "relative_intensity": 0, "raman_active": true, "kinetic_energy": "Zn 83%, Se 15%", "motion": "stretches Zn–Se"}, {"frequency_cm-1": 177, "symmetry": "A″ (∥ b)", "relative_intensity": 3, "raman_active": true, "kinetic_energy": "Zn 64%, Se 34%"}, {"frequency_cm-1": 179, "symmetry": "A′ (⊥ b)", "relative_intensity": 0, "raman_active": true, "kinetic_energy": "Zn 83%"}, {"frequency_cm-1": 181, "symmetry": "A″ (∥ b)", "relative_intensity": 0, "raman_active": true, "kinetic_energy": "Zn 87%"}, {"frequency_cm-1": 199, "symmetry": "A′ (⊥ b)", "relative_intensity": 38, "raman_active": true, "kinetic_energy": "Se 64%, Zn 35%", "motion": "stretches Zn–Se"}, {"frequency_cm-1": 202, "symmetry": "A″ (∥ b)", "relative_intensity": 7, "raman_active": true, "kinetic_energy": "Se 64%, Zn 35%", "motion": "stretches Zn–Se"}, {"frequency_cm-1": 203, "symmetry": "A′ (⊥ b)", "relative_intensity": 27, "raman_active": true, "kinetic_energy": "Se 60%, Zn 40%", "motion": "stretches Zn–Se"}, {"frequency_cm-1": 204, "symmetry": "A″ (∥ b)", "relative_intensity": 18, "raman_active": true, "kinetic_energy": "Se 53%, Zn 47%", "motion": "stretches Zn–Se"}, {"frequency_cm-1": 207, "symmetry": "A′ (⊥ b)", "relative_intensity": 100, "raman_active": true, "kinetic_energy": "Zn 50%, Se 50%", "motion": "stretches Zn–Se"}, {"frequency_cm-1": 208, "symmetry": "A″ (∥ b)", "relative_intensity": 64, "raman_active": true, "kinetic_energy": "Zn 50%, Se 50%", "motion": "stretches Zn–Se"}, {"frequency_cm-1": 210, "symmetry": "A′ (⊥ b)", "relative_intensity": 61, "raman_active": true, "kinetic_energy": "Se 53%, Zn 47%", "motion": "stretches Zn–Se"}, {"frequency_cm-1": 213, "symmetry": "A′ (⊥ b)", "relative_intensity": 9, "raman_active": true, "kinetic_energy": "Se 59%, Zn 40%", "motion": "stretches Zn–Se"}, {"frequency_cm-1": 214, "symmetry": "A″ (∥ b)", "relative_intensity": 28, "raman_active": true, "kinetic_energy": "Se 62%, Zn 37%", "motion": "stretches Zn–Se"}, {"frequency_cm-1": 218, "symmetry": "A″ (∥ b)", "relative_intensity": 6, "raman_active": true, "kinetic_energy": "Se 59%, Zn 40%", "motion": "stretches Zn–Se"}, {"frequency_cm-1": 220, "symmetry": "A′ (⊥ b)", "relative_intensity": 11, "raman_active": true, "kinetic_energy": "Se 61%, Zn 37%", "motion": "stretches Zn–Se"}, {"frequency_cm-1": 222, "symmetry": "A″ (∥ b)", "relative_intensity": 2, "raman_active": true, "kinetic_energy": "Se 64%, Zn 35%", "motion": "stretches Zn–Se"}, {"frequency_cm-1": 283, "symmetry": "A′ (⊥ b)", "relative_intensity": 80, "raman_active": true, "kinetic_energy": "S 81%, Zn 18%", "motion": "stretches Zn–S"}, {"frequency_cm-1": 292, "symmetry": "A″ (∥ b)", "relative_intensity": 44, "raman_active": true, "kinetic_energy": "S 86%", "motion": "stretches Zn–S"}, {"frequency_cm-1": 299, "symmetry": "A″ (∥ b)", "relative_intensity": 17, "raman_active": true, "kinetic_energy": "S 83%", "motion": "stretches Zn–S"}, {"frequency_cm-1": 299, "symmetry": "A′ (⊥ b)", "relative_intensity": 81, "raman_active": true, "kinetic_energy": "S 83%", "motion": "stretches Zn–S"}, {"frequency_cm-1": 306, "symmetry": "A′ (⊥ b)", "relative_intensity": 6, "raman_active": true, "kinetic_energy": "S 83%", "motion": "stretches Zn–S"}, {"frequency_cm-1": 307, "symmetry": "A″ (∥ b)", "relative_intensity": 17, "raman_active": true, "kinetic_energy": "S 87%", "motion": "stretches Zn–S"}]}, "structure": {"cell": {"a": 6.825, "b": 11.823, "c": 6.822, "beta": 109.44}, "sites": [["Zn", "4a", 0, 0.0775, 0], ["Zn", "4a", 0.0034, 0.2432, 0.513], ["Zn", "4a", 0.0186, 0.4165, 0.0135], ["Se", "4a", 0.3817, 0.084, 0.1335], ["Se", "4a", 0.3826, 0.2521, 0.6334], ["S", "4a", 0.3823, 0.4187, 0.1342]], "relaxed_in": "r²SCAN", "starting_structure": "a calculated one from the Alexandria database"}, "ground_state": {"method": "r²SCAN", "program": "dft", "energy_above_hull_meV_per_atom": 5, "magnetic_order": "none"}, "notes_on_the_results": {"notes": ["The second strongest line, at 299 cm⁻¹, is 81% as strong as the strongest, so a small error could make them change places.", "The Born charges, as means over directions and each element's atoms, are 2.04 for Zn, −1.95 for Se and −2.21 for S."]}, "run_times": {"this_property": ["r²SCAN DFPT Γ-point phonons, permittivity and Born charges with their ground state (12 atoms, 4×4×4 k-mesh, 6×6×6 k-mesh for the density and further k-points of its own for the field's response): 2.6 min on 16 vCPUs (AMD EPYC)."]}}